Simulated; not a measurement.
{"formula": "RbK2TeF", "space_group": "P4/mmm", "property": "band gap", "method": {"name": "HSE06, without phonons or spin–orbit coupling, but for the values that name the coupling", "program": "dft", "known_error": "In our tests on 150 semiconductors to which it gave 1 to 4 eV, HSE06 missed the measured gap by 0.3 eV on average, and was up to about 1 eV too narrow in ionic ones."}, "notes": ["The change that spin–orbit coupling makes to the gap is from HSE06 made self-consistent with it.", "In our tests on 16 gaps under 4 eV, HSE06 with the coupling was 0.2 eV narrower than measured on average, and it can be 1 eV narrower in an ionic crystal."], "values": {"band_gap_eV": 3.23, "gap_type": "direct", "valence_top_at": "Γ", "conduction_bottom_at": "Γ", "least_direct_gap_eV": 3.23, "band_gap_with_spin_orbit_eV": 2.98, "least_direct_gap_with_spin_orbit_eV": 2.98}, "structure": {"cell": {"a": 5.275, "c": 5.377}, "sites": [["Rb", "1a", 0, 0, 0], ["K", "2e", 0, 0.5, 0.5], ["Te", "1c", 0.5, 0.5, 0], ["F", "1b", 0, 0, 0.5]], "relaxed_in": "r²SCAN+rVV10", "starting_structure": "a calculated one from the Alexandria database"}, "ground_state": {"method": "r²SCAN+rVV10", "program": "dft", "energy_above_hull_meV_per_atom": 10, "band_gap_eV": 2.91, "band_gap_with_spin_orbit_eV": 2.69, "magnetic_order": "none"}, "run_times": {"this_property": ["HSE06 single point with band energies (5 atoms, 54 k-points, bands at 4 k-points): 8 s on 16 vCPUs (Intel Xeon).", "HSE06 single point (5 atoms, 32 k-points): 5 s on 16 vCPUs (Intel Xeon).", "HSE06+SOC single point (5 atoms, 32 k-points): 25 s on 16 vCPUs (Intel Xeon).", "Together these used 10 vCPU-minutes."]}}